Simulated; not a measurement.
{"formula": "MgSiN2", "space_group": "Pna2_1", "property": "pair of antisites", "of": {"defect": "Mg and Si on each other's sites", "charge": 0}, "method": {"name": "r²SCAN supercell, relaxed in a fixed cell", "program": "dft", "known_error": "It wasn't checked against measurement; in seven tests a larger cell changed it by up to 0.34 eV, and may change it by more where the two atoms aren't neighbours or leave their sites."}, "notes": ["Two nearby atoms of unlike elements, from among Mg and Si, were exchanged in a supercell of 128 atoms that repeats every 11.9 Å, and all atoms were relaxed in the fixed cell.", "Only the neutral defect was calculated, though in a crystal with a gap a charged one may cost less.", "The remaining notes are on the crystal's structure and ground state.", "The gap in r²SCAN is typically 20 to 30% too narrow, by our tests."], "caution": "The crystal's structure or ground state is in some doubt; see the notes after the results.", "structure": {"cell": {"a": 5.271, "b": 6.454, "c": 4.985}, "sites": [["Mg", "4a", 0.0846, 0.1228, 0], ["Si", "4a", 0.0701, 0.6255, 0.0124], ["N", "4a", 0.0484, 0.5953, 0.3594], ["N", "4a", 0.1094, 0.1557, 0.423]], "relaxed_in": "r²SCAN", "starting_structure": "a calculated one from the Materials Project"}, "values": {"energy_to_exchange_two_nearby_atoms_eV": 3.18}, "ground_state": {"method": "r²SCAN", "program": "dft", "energy_above_hull_meV_per_atom": 0, "magnetic_order": "none"}, "notes_on_the_results": {"notes": ["The cheapest pair is Mg–Si (3.25 Å), whose exchange takes 3.18 eV.", "The mean distance to the atoms that were nearest to each site goes from 2.09 to 1.80 Å with Si on Mg's site and from 1.75 to 2.01 Å with Mg on Si's site. The distances that shorten by 0.4 Å or more, to under 3.6 Å, are 3 N–N from 3.34 to 2.90 Å, 2 N–N from 3.38 to 2.98 Å and 1 N–N from 3.64 to 2.99 Å.", "The crystal's gap in r²SCAN is 4.76 eV, and the swap leaves 4.0 electrons in it, about 0.4 eV above the valence band.", "A learned potential (PET-OMat) gave DFT its first guesses, and found no other low minimum by pushing the atoms around this pair, leaving aside any in which it goes back. Also relaxed: Mg–Si (3.21 Å), 0.16 eV higher; Mg–Si (3.02 Å), 0.31 eV higher; Mg–Si (3.15 Å), 0.31 eV higher; Mg–Si (3.14 Å), 0.31 eV higher; Mg–Si (3.04 Å), 0.34 eV higher.", "The remaining notes are on the crystal's structure and ground state.", "Learned potentials relaxed some other structures of this formula and put them higher, and DFT didn't calculate them, so one may still be lower."]}, "run_times": {"this_property": ["The learned potential PET-OMat, relaxations of a supercell with an antisite pair (128 atoms, 6 defect positions): 67 s on 16 vCPUs (Intel Xeon).", "r²SCAN relaxation in a fixed cell, 7 runs (128 atoms, 4 k-points): from 77 s to 2.5 min (both of those: 4 steps) on 16 vCPUs, summing to 13 min.", "r²SCAN single point, 13 runs (128 atoms): from 60 s (16 k-points) to 3.2 min (4 k-points, spin-polarised) on 16 vCPUs, summing to 22 min.", "r²SCAN single point, 2 runs (16 atoms): 5 s (32 k-points) and 10 s (128 k-points) on 4 vCPUs (Intel Xeon).", "Together these used 9.7 vCPU-hours.", "Its runs, timed or not, include those on the perfect crystal."]}}